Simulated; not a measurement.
{"material": "amorphous La₂Si₂O₇ on SiGe", "family": "amorphous insulators on silicon, germanium and other cubic channels", "design": {"channel": "SiGe", "host": "Si", "guest": "La", "share": 0.5, "nitrogen": 0}, "what": "one cell of amorphous La₂Si₂O₇", "formula": "La18O63Si18", "method": "Quenched from the melt with the learned potential PET-MAD, which also gave the vibrations, and relaxed with its cell in r²SCAN (our DFT code). The gap with vibrations is from one snapshot, so its difference from the gap at rest is noisy. A gap is at Γ. It passes over one filled level for every 20 anions, and up to as many empty ones that are spread over fewer than ten atoms. The optical permittivity is from r²SCAN in VASP.", "check_against_measurements": {"summary": "This method failed its check, against internal photoemission from one group on 12 channels and photoemission from seven groups on silicon. Between channels, a change in the insulator's conduction edge over the channel's valence edge was 0.68 eV off (root mean square), where 0.5 was allowed and predicting no change gives 0.70. A change of insulator was 0.69 eV off for electrons, against 0.64, and 0.87 for holes, against 0.92. Without silica, both were about twice as far off as predicting no change. Against internal photoemission, the conduction edges of insulators other than silica lay 0.5 eV too low on silicon, on average, and 0.5 eV too high on germanium. Barriers for holes were 0.7 eV too high on average, and Al₂O₃'s and HfO₂'s on silicon 0.9 to 2.3 eV too high. Nine of the alloy channels weren't compared, SiGe among them. The channel's gap, which the barrier for electrons subtracts, is unchecked, as are the density, the permittivity and the bonds.", "properties": {}}, "caveats": ["By our own rule, a cell is partly crystallised if its cations' strongest Bragg peak is over half a perfect crystal's. Glassy ones have 0.15 to 0.4 of it, and some lie between.", "The hybrid's gaps of these glasses can miss those of real films by about 2 eV either way. Silica's is 9.9 eV against a measured 8.9 (Afanas'ev and Stesmans, 2000)."], "quench_ps": 13.8, "partly_crystallised": false, "density_g_cm3": 4.462, "optical_permittivity_zz": 3.217, "gap_ev": {"r2scan": 4.658, "hse06": 5.795, "dielectric_dependent_pbe0": 7.106, "dielectric_dependent_pbe0_with_vibrations": 6.799}, "cations": {"La": {"anions_around": 6.889, "median_bond_angstrom": 2.502}, "Si": {"anions_around": 4.0, "median_bond_angstrom": 1.63}}, "largest_force_left_ev_angstrom": 0.048, "structure_from_learned_potential": {"lattice_angstrom": [[11.426, 0.0, 0.0], [0.0, 11.426, 0.0], [0.0, 0.0, 11.426]], "sites_fractional": [["O", 0.1723, 0.0401, 0.7011], ["La", 0.0315, 0.7813, 0.1596], ["La", 0.1152, 0.0578, 0.3591], ["La", 0.2355, 0.6507, 0.8811], ["O", 0.104, 0.5044, 0.87], ["O", 0.2057, 0.4284, 0.6009], ["O", 0.9279, 0.7367, 0.8555], ["La", 0.06, 0.4595, 0.065], ["La", 0.6566, 0.6852, 0.1646], ["Si", 0.6493, 0.1007, 0.0007], ["O", 0.614, 0.9623, 0.987], ["O", 0.7158, 0.5388, 0.294], ["La", 0.4982, 0.0663, 0.2847], ["Si", 0.2888, 0.8558, 0.4501], ["O", 0.7557, 0.3192, 0.8042], ["O", 0.5952, 0.1698, 0.8833], ["O", 0.9939, 0.0792, 0.5677], ["O", 0.4086, 0.0005, 0.0874], ["Si", 0.1369, 0.9006, 0.6743], ["O", 0.8009, 0.348, 0.3696], ["Si", 0.509, 0.903, 0.0661], ["La", 0.0192, 0.4531, 0.6933], ["O", 0.7911, 0.1117, 0.9936], ["O", 0.4059, 0.6382, 0.7814], ["O", 0.9698, 0.6587, 0.6344], ["Si", 0.2736, 0.3134, 0.5516], ["O", 0.0966, 0.045, 0.9501], ["Si", 0.8385, 0.4677, 0.2963], ["O", 0.2028, 0.7934, 0.0354], ["La", 0.1455, 0.4863, 0.3757], ["O", 0.1592, 0.3399, 0.2235], ["O", 0.2826, 0.5336, 0.0541], ["Si", 0.8894, 0.2704, 0.4519], ["O", 0.5802, 0.7341, 0.5829], ["O", 0.5509, 0.8681, 0.1973], ["O", 0.0549, 0.237, 0.7336], ["O", 0.3599, 0.7447, 0.4998], ["La", 0.2836, 0.9526, 0.929], ["O", 0.8461, 0.5186, 0.8628], ["O", 0.3642, 0.2637, 0.6483], ["O", 0.4347, 0.4116, 0.932], ["O", 0.4947, 0.5386, 0.134], ["Si", 0.0962, 0.1483, 0.6333], ["O", 0.6094, 0.0542, 0.5269], ["O", 0.8853, 0.4082, 0.1764], ["O", 0.7821, 0.826, 0.4201], ["La", 0.4454, 0.4475, 0.7328], ["O", 0.9939, 0.8865, 0.6933], ["O", 0.7174, 0.6912, 0.9563], ["La", 0.9332, 0.1183, 0.8507], ["O", 0.9847, 0.3438, 0.5192], ["O", 0.0474, 0.0833, 0.1692], ["Si", 0.6398, 0.1938, 0.5203], ["O", 0.999, 0.2423, 0.0129], ["O", 0.1859, 0.1957, 0.5331], ["O", 0.7895, 0.7952, 0.6761], ["O", 0.9701, 0.9136, 0.3281], ["O", 0.4773, 0.5359, 0.5347], ["O", 0.5986, 0.2394, 0.6555], ["La", 0.4859, 0.4463, 0.3438], ["O", 0.7626, 0.024, 0.3029], ["O", 0.6272, 0.5258, 0.7782], ["O", 0.925, 0.6286, 0.0523], ["O", 0.3837, 0.3436, 0.1547], ["O", 0.8054, 0.4753, 0.6415], ["Si", 0.8288, 0.8985, 0.3042], ["Si", 0.4863, 0.6738, 0.4948], ["Si", 0.2701, 0.2599, 0.1843], ["Si", 0.9215, 0.7615, 0.7159], ["O", 0.3186, 0.5565, 0.3249], ["La", 0.8407, 0.1915, 0.1859], ["Si", 0.4034, 0.4559, 0.0596], ["O", 0.304, 0.1519, 0.2689], ["La", 0.5636, 0.754, 0.7978], ["O", 0.5685, 0.2467, 0.4136], ["La", 0.8072, 0.9772, 0.5599], ["O", 0.6169, 0.1525, 0.1282], ["La", 0.4237, 0.0608, 0.6371], ["O", 0.1153, 0.6147, 0.2104], ["O", 0.4337, 0.939, 0.7797], ["La", 0.328, 0.6954, 0.194], ["O", 0.3194, 0.3443, 0.4241], ["O", 0.4615, 0.7887, 0.9972], ["O", 0.2267, 0.2001, 0.0581], ["O", 0.7591, 0.0932, 0.7401], ["O", 0.7835, 0.2008, 0.525], ["O", 0.1986, 0.8256, 0.7722], ["Si", 0.6774, 0.2038, 0.7719], ["O", 0.1752, 0.8789, 0.5394], ["O", 0.3662, 0.9758, 0.4553], ["O", 0.9508, 0.1831, 0.3594], ["Si", 0.0956, 0.1445, 0.0523], ["Si", 0.7502, 0.4623, 0.7701], ["La", 0.7711, 0.6404, 0.5091], ["O", 0.8193, 0.8169, 0.1889], ["O", 0.2318, 0.846, 0.3211], ["O", 0.5331, 0.6701, 0.36], ["O", 0.9257, 0.5471, 0.3743], ["Si", 0.8486, 0.6454, 0.9356]]}, "structure_after_r2scan": {"lattice_angstrom": [[11.584, 0.043, 0.113], [0.043, 11.198, -0.074], [0.113, -0.074, 11.516]], "sites_fractional": [["O", 0.181, 0.0447, 0.6931], ["La", 0.0259, 0.7876, 0.1568], ["La", 0.1144, 0.0512, 0.3597], ["La", 0.2036, 0.6437, 0.8643], ["O", 0.1029, 0.4688, 0.8727], ["O", 0.2016, 0.4295, 0.6104], ["O", 0.8699, 0.7649, 0.8403], ["La", 0.064, 0.4511, 0.0659], ["La", 0.6431, 0.6915, 0.1707], ["Si", 0.6487, 0.1064, 0.995], ["O", 0.6087, 0.9661, 0.9877], ["O", 0.7139, 0.5429, 0.286], ["La", 0.4944, 0.0798, 0.2885], ["Si", 0.2905, 0.8547, 0.4547], ["O", 0.7621, 0.3269, 0.7901], ["O", 0.606, 0.1723, 0.8738], ["O", 0.0041, 0.0685, 0.5529], ["O", 0.4072, 0.0093, 0.0952], ["Si", 0.1476, 0.9022, 0.6775], ["O", 0.8053, 0.3536, 0.3582], ["Si", 0.5098, 0.9131, 0.0767], ["La", 0.0117, 0.4398, 0.6995], ["O", 0.7893, 0.1079, 0.988], ["O", 0.3932, 0.6265, 0.806], ["O", 0.0349, 0.6582, 0.7058], ["Si", 0.2712, 0.3153, 0.5545], ["O", 0.1087, 0.042, 0.9417], ["Si", 0.8385, 0.4761, 0.2858], ["O", 0.1982, 0.7878, 0.0254], ["La", 0.1424, 0.4947, 0.3807], ["O", 0.1568, 0.3438, 0.2328], ["O", 0.2799, 0.5208, 0.0454], ["Si", 0.8921, 0.2753, 0.4394], ["O", 0.5743, 0.7358, 0.6082], ["O", 0.5545, 0.8858, 0.2065], ["O", 0.0359, 0.2231, 0.7291], ["O", 0.3622, 0.7476, 0.5129], ["La", 0.2924, 0.9488, 0.934], ["O", 0.843, 0.5275, 0.8567], ["O", 0.3632, 0.2593, 0.644], ["O", 0.4498, 0.3941, 0.943], ["O", 0.4832, 0.5407, 0.1393], ["Si", 0.0948, 0.1435, 0.6274], ["O", 0.616, 0.0547, 0.5189], ["O", 0.8815, 0.42, 0.1628], ["O", 0.7505, 0.8299, 0.398], ["La", 0.4447, 0.4348, 0.7478], ["O", 0.0086, 0.8947, 0.7153], ["O", 0.7124, 0.6798, 0.9785], ["La", 0.9362, 0.0905, 0.8534], ["O", 0.9819, 0.3522, 0.5092], ["O", 0.0675, 0.041, 0.1635], ["Si", 0.6451, 0.1966, 0.5154], ["O", 0.9942, 0.2217, 0.0328], ["O", 0.1793, 0.2032, 0.531], ["O", 0.8483, 0.7782, 0.6144], ["O", 0.9506, 0.9114, 0.3371], ["O", 0.4676, 0.5331, 0.5541], ["O", 0.6058, 0.2403, 0.6523], ["La", 0.4753, 0.4531, 0.351], ["O", 0.7596, 0.034, 0.2883], ["O", 0.6228, 0.5276, 0.7815], ["O", 0.9484, 0.6468, 0.0198], ["O", 0.3798, 0.3395, 0.1624], ["O", 0.8047, 0.4992, 0.6378], ["Si", 0.8156, 0.9013, 0.2923], ["Si", 0.4841, 0.673, 0.5194], ["Si", 0.2648, 0.259, 0.1918], ["Si", 0.9405, 0.7624, 0.7161], ["O", 0.3136, 0.5691, 0.3314], ["La", 0.8304, 0.198, 0.1784], ["Si", 0.4023, 0.4483, 0.0624], ["O", 0.2967, 0.1508, 0.2765], ["La", 0.5503, 0.7419, 0.8199], ["O", 0.5729, 0.2551, 0.4141], ["La", 0.8197, 0.9758, 0.538], ["O", 0.6154, 0.1645, 0.1204], ["La", 0.4357, 0.0536, 0.6404], ["O", 0.1135, 0.6162, 0.2065], ["O", 0.4428, 0.9376, 0.7894], ["La", 0.3126, 0.6907, 0.1785], ["O", 0.3165, 0.35, 0.428], ["O", 0.465, 0.7896, 0.0189], ["O", 0.2205, 0.1992, 0.0672], ["O", 0.772, 0.0929, 0.7291], ["O", 0.7873, 0.2055, 0.514], ["O", 0.22, 0.8317, 0.7691], ["Si", 0.6896, 0.2054, 0.763], ["O", 0.1726, 0.871, 0.5407], ["O", 0.364, 0.9785, 0.4616], ["O", 0.9527, 0.184, 0.3466], ["Si", 0.0983, 0.1277, 0.0571], ["Si", 0.749, 0.4734, 0.764], ["La", 0.7482, 0.6422, 0.4887], ["O", 0.8176, 0.8194, 0.1754], ["O", 0.2375, 0.8428, 0.3265], ["O", 0.5471, 0.6627, 0.391], ["O", 0.9212, 0.5588, 0.3631], ["Si", 0.8423, 0.6549, 0.9319]]}, "run_times": ["r²SCAN and HSE06 on the channel's crystal in our DFT code (8 atoms): 40 s on 16 vCPUs (AMD EPYC).", "melt, quench and vibrations of the glass with PET-MAD, 6 runs (99 atoms): 2,179 to 2,580 s each on 4 vCPUs (AMD EPYC).", "r²SCAN relaxation of the glass in our DFT code, 6 runs (99 atoms): 121 to 336 s each on 16 vCPUs (AMD EPYC, Intel Xeon).", "levels of the glass in our DFT code, once with HSE06 and twice with dielectric-dependent PBE0, 6 runs (99 atoms): 197 to 767 s each on 16 vCPUs (AMD EPYC, Intel Xeon).", "melt and quench of the insulator on the channel with PET-MAD, 10 runs (225 atoms): 513 to 2,473 s each on 16 vCPUs (AMD EPYC, Intel Xeon).", "r²SCAN relaxation of the stack in our DFT code, 10 runs (225 atoms): 178 to 400 s each on 16 vCPUs (AMD EPYC, Intel Xeon)."]}